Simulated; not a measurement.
{"formula": "PaNp2O6", "space_group": "Immm", "property": "electric field gradients and quadrupole couplings", "method": {"name": "r²SCAN+U (U = 1 eV on Np)", "program": "dft", "known_error": "In our tests on 74 crystals, none a known magnet or with a U, 83 quadrupole couplings lay typically 10% from the measured ones, but small ones can be far off, and in four salts with nearly degenerate d orbitals Fe's Mössbauer splittings were mostly 1.6 to 3 times too large."}, "notes": ["The gradients are for atoms at rest. Vzz is the tensor's principal value of largest size. A coupling is the size of eQVzz/h, for the isotope's tabulated quadrupole moment Q (Stone, IAEA, INDC(NDS)-0833, 2021). A site's number counts its element's sites in the structure's order.", "Spin–orbit coupling is left out, which can move the gradients at and beside Pa and Np. In our tests it moved some heavy elements' by next to nothing, and Bi's in Bi₂Se₃ by over half.", "The gradients are those of the magnetic state, whose order, uneven filling of the orbitals or slight distortion can give a site a gradient or an asymmetry that the structure's symmetry forbids. Where it makes a site's atoms differ, the largest is given. An NQR line leaves out the hyperfine field of that order, which would split it.", "The remaining notes are on the crystal's structure and ground state.", "Few compounds of Pa have been made, so a missing competing phase is likelier than usual.", "The ground state's moments on neptunium are the spins alone, without the orbital moments that spin–orbit coupling brings. The real moments on neptunium, and their order, may be quite different, or they may vanish.", "r²SCAN+U can choose the wrong magnetic order, or give one to a crystal that really has none."], "caution": "The crystal's structure or ground state is in some doubt; see the notes after the results.", "structure": {"cell": {"a": 3.848, "b": 5.475, "c": 11.605}, "sites": [["Pa", "2a", 0, 0, 0], ["Np", "4i", 0, 0, 0.3335], ["O", "4h", 0, 0.2635, 0.5], ["O", "8l", 0, 0.2443, 0.1602]], "relaxed_in": "r²SCAN+U (U = 1 eV on Np)", "starting_structure": "a calculated one from the Alexandria database"}, "values": {"sites": {"Pa": {"Vzz_1e21_V_per_m2": null}, "Np": {"Vzz_1e21_V_per_m2": null}, "O1": {"Vzz_1e21_V_per_m2": -0.78, "asymmetry": 0.17, "Vzz_axis": "at 83° to its shortest bond (to Pa)", "isotope": "17O", "quadrupole_coupling_size_MHz": 0.483, "highest_NQR_line_MHz": 0.144}, "O2": {"Vzz_1e21_V_per_m2": 0.36, "asymmetry": 0.54, "Vzz_axis": "at 20° to its shortest bond (to Pa)", "isotope": "17O", "quadrupole_coupling_size_MHz": 0.224, "highest_NQR_line_MHz": 0.064}}}, "ground_state": {"method": "r²SCAN+U", "program": "dft", "energy_above_hull_meV_per_atom": 6, "magnetic_order": "antiferromagnetic", "kind_of_order_is_decided_in_this_method": false}, "notes_on_the_results": {"notes": ["In 10²¹ V/m², Vzz comes out as −5.09 (asymmetry 0.32) at Pa and −2.91 (asymmetry 0.01) at Np. That isn't given as a value, since the f shell may be partly filled, and this calculation can't be relied on for which of its orbitals are filled.", "By Löwdin's projections, O1's p orbital along the axis of Vzz holds 1.62 electrons, and the two across it 1.60 each on average; O2's p orbital along the axis of Vzz holds 1.60 electrons, and the two across it 1.62 each on average. These counts move charge from anions to cations, so they compare only between sites with like neighbours, and to about 0.03 electron. In our tests an imbalance of under 0.2 electron followed the gradient poorly.", "The remaining notes are on the crystal's structure and ground state.", "The magnetic order is undecided, since the lowest states are too close to rank with confidence.", "An order of the f orbitals shifts atoms by up to 0.01 Å, which is averaged out in the structure that is given.", "The electrons with a U may settle in several states, and this is the lowest that a search found in this cell.", "r²SCAN puts the filled 5f levels of protactinium too high and the empty ones too low, which can close a gap. Such salts are usually insulators, so the real crystal may well have a gap."]}, "run_times": {"this_property": ["r²SCAN+U single point with electric field gradients, 2 runs (18 atoms, spin-polarised): 2.5 min (378 k-points) and 4.5 min (792 k-points) on 16 vCPUs (Intel Xeon).", "r²SCAN+U single point (18 atoms, 480 k-points, spin-polarised): 2.7 min on 16 vCPUs (Intel Xeon).", "Together these used 2.6 vCPU-hours."]}}